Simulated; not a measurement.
{"formula": "Li3USn2Te6", "space_group": "C2/m", "property": "orbital make-up of the electronic states", "method": {"name": "r²SCAN+rVV10, with Löwdin's projections of the states", "program": "our DFT code", "known_error": "In our tests on 61 crystals, our DFT code and VASP agreed within 0.05 eV on a centre and 1 point on a share nine times in ten, but another choice of orbitals often changes a share by 10 to 60% of itself, and typically moves a centre by 0.1 eV, or by 0.3 for an early metal's d and 0.7 for a metal's p."}, "notes": ["Our DFT code projects the states on free atoms' orbitals, made orthogonal by Löwdin's method, and our own script averages over energy, so counts and shares are approximate.", "A shell's centre is the mean energy of the middle 80% of its filled states, over all its element's atoms, and its marks are the means around their 10% and 90% points. Its count includes its share of the bonds, so a formally empty shell has one too.", "Energies are from the valence-band top, and states are counted down to −12 eV, or −17 for U 6d, Sn 5s, Sn 5p, Te 5s and Te 5p. A shell may have gaps between its marks, so its centre is a mean and needn't be a level. Weight in a distant band can pull a mark far out, and the centre too.", "In reality the 5f states of U are much changed by spin–orbit coupling and by correlation, which are left out, so their figures are only a rough guide.", "The shares of the highest filled and the lowest empty state are means over any states that are degenerate with them. Those within 0.3 eV can differ, since a flatter band nearby can outweigh that state.", "The rest of the states lies in shells that aren't named, such as most elements' outer s, or in no orbital, as between the atoms. Most metals' empty p shells aren't projected on, so their neighbours' counts and shares take in part of that weight.", "The d shell of U is wide enough to take in part of the neighbours' states, so its weight in the filled states can be too high.", "These states are calculated without spin–orbit coupling, which would split Sn 5p and Te 5p, and could mix or swap the make-up of the band edges.", "The remaining notes are on the crystal's structure and ground state.", "A partly filled 5f shell has several states in r²SCAN, and a calculation can end in one that is up to 0.1 eV per atom above the lowest, with another gap and another ranking of the magnetic orders.", "The ground state's moments on uranium are the spins alone, without the orbital moments that spin–orbit coupling brings. The real moments on uranium, and their order, may be quite different, or they may vanish.", "The ground state's band edges weren't searched for again with spin–orbit coupling, so its gap with that may be too wide. The ground state's two gaps alone don't show whether spin–orbit coupling has inverted the bands.", "r²SCAN+rVV10 can choose the wrong magnetic order, or give one to a crystal that really has none."], "caution": "The crystal's structure or ground state is in some doubt; see the notes after the results.", "structure": {"cell": {"a": 7.632, "b": 13.254, "c": 7.307, "beta": 110.32}, "sites": [["Li", "2a", 0, 0, 0], ["Li", "4g", 0, 0.3305, 0], ["U", "2d", 0, 0.5, 0.5], ["Sn", "4h", 0, 0.1667, 0.5], ["Te", "4i", 0.2623, 0, 0.7529], ["Te", "8j", 0.2456, 0.3392, 0.7568]], "relaxed_in": "r²SCAN+rVV10", "starting_structure": "a calculated one from the Alexandria database"}, "values": {"filled_shells": {"U 6d": {"electrons_per_atom": 2.6, "centre_eV": null, "lower_mark_eV": null, "upper_mark_eV": -1.0}, "U 5f": {"electrons_per_atom": 2.9, "centre_eV": -1.19, "lower_mark_eV": -2.2, "upper_mark_eV": -0.4}, "Sn 5s": {"electrons_per_atom": 1.9, "centre_eV": -5.78, "lower_mark_eV": -9.3, "upper_mark_eV": -0.6}, "Sn 5p": {"electrons_per_atom": 1.9, "centre_eV": null, "lower_mark_eV": null, "upper_mark_eV": -1.9}, "Te 5s": {"electrons_per_atom": 1.7, "centre_eV": -10.97, "lower_mark_eV": -11.6, "upper_mark_eV": -8.6}, "Te 5p": {"electrons_per_atom": 4.5, "centre_eV": -2.42, "lower_mark_eV": -4.4, "upper_mark_eV": -1.0}}, "shares_within_0.3_eV_of_the_valence_band_top_percent": {"Te 5p": 49, "U 5f": 25, "Sn 5s": 18, "U 6d": 4, "Sn 5p": 2, "Te 5s": 1, "the rest": 2}, "shares_within_0.3_eV_of_the_conduction_band_bottom_percent": {"U 5f": 57, "Te 5p": 33, "Sn 5s": 3, "Sn 5p": 2, "U 6d": 1, "Te 5s": 1, "the rest": 3}, "shares_of_the_highest_filled_state_percent": {"Te 5p": 54, "Sn 5s": 22, "U 5f": 12, "U 6d": 9, "Te 5s": 1, "Sn 5p": 1, "the rest": 2}, "shares_of_the_lowest_empty_state_percent": {"U 5f": 61, "Te 5p": 27, "Sn 5s": 3, "Sn 5p": 2, "Te 5s": 2, "U 6d": 1, "the rest": 4}}, "ground_state": {"method": "r²SCAN+rVV10", "program": "our DFT code", "energy_above_hull_meV_per_atom": 45, "magnetic_order": "antiferromagnetic"}, "notes_on_the_results": {"notes": ["Part of U 6d lies far down, among the s bands, which pull its lower mark down to −11.0 eV, and can pull its centre too, which comes out at −3.70 eV, so neither is given as a value.", "Part of Sn 5p lies far down, among the s bands, which pull its lower mark down to −10.9 eV, and can pull its centre too, which comes out at −4.05 eV, so neither is given as a value.", "The remaining notes are on the crystal's structure and ground state.", "In r²SCAN+rVV10, a gap as narrow as this crystal's is often half the real one, or less."]}, "run_times": {"this_property": ["Our DFT code, r²SCAN+rVV10 single point with density of states (24 atoms, 48 k-points, 280-point k-mesh for the density of states, spin-polarised): 17 min on 16 vCPUs (Intel Xeon)."]}}